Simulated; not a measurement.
{"formula": "NaHgGaBr4", "space_group": "C2/m", "property": "orbital make-up of the electronic states", "method": {"name": "r²SCAN+rVV10, with Löwdin's projections of the states", "program": "our DFT code", "known_error": "In our tests on 61 crystals, our DFT code and VASP agreed within 0.05 eV on a centre and 1 point on a share nine times in ten, but another choice of orbitals often changes a share by 10 to 60% of itself, and typically moves a centre by 0.1 eV, or by 0.3 for an early metal's d and 0.7 for a metal's p."}, "notes": ["Our DFT code projects the states on free atoms' orbitals, made orthogonal by Löwdin's method, and our own script averages over energy, so counts and shares are approximate.", "A shell's centre is the mean energy of the middle 80% of its filled states, over all its element's atoms, and its marks are the means around their 10% and 90% points. Its count includes its share of the bonds, so a formally empty shell has one too.", "Energies are from the valence-band top, and states are counted down to −17 eV. A shell may have gaps between its marks, so its centre is a mean and needn't be a level. Weight in a distant band can pull a mark far out, and the centre too.", "The shares of the highest filled and the lowest empty state are means over any states that are degenerate with them. Those within 0.3 eV can differ, since a flatter band nearby can outweigh that state.", "These states are calculated without spin–orbit coupling, which would split Br 4p and Hg 5d.", "The remaining notes are on the crystal's structure and ground state.", "The gap of a halide in r²SCAN+rVV10 is typically 25 to 35% too narrow, by our tests."], "caution": "Some of these results are doubtful; see the notes after them.", "structure": {"cell": {"a": 13.167, "b": 7.406, "c": 10.198, "beta": 113.4}, "sites": [["Na", "4i", 0.1777, 0, 0.4144], ["Hg", "4i", 0.4369, 0, 0.6973], ["Ga", "4i", 0.1782, 0, 0.7877], ["Br", "4i", 0.0199, 0, 0.8378], ["Br", "4i", 0.3376, 0, 0.9907], ["Br", "8j", 0.1611, 0.2492, 0.6327]], "relaxed_in": "r²SCAN+rVV10", "starting_structure": "a calculated one from the Alexandria database"}, "values": {"filled_shells": {"Hg 5d": {"electrons_per_atom": 10.0, "centre_eV": -4.29, "lower_mark_eV": -4.4, "upper_mark_eV": -4.1}, "Ga 4s": {"electrons_per_atom": 1.0, "centre_eV": -7.83, "lower_mark_eV": -15.1, "upper_mark_eV": -5.8}, "Ga 4p": {"electrons_per_atom": 1.6, "centre_eV": null, "lower_mark_eV": null, "upper_mark_eV": -2.7}, "Br 4p": {"electrons_per_atom": 5.4, "centre_eV": -2.24, "lower_mark_eV": -4.3, "upper_mark_eV": -1.2}}, "shares_within_0.3_eV_of_the_valence_band_top_percent": {"Br 4p": 29, "Ga 4p": 1, "Ga 4s": 1, "the rest": 70}, "shares_within_0.3_eV_of_the_conduction_band_bottom_percent": {"Ga 4s": 40, "Br 4p": 35, "Ga 4p": 1, "the rest": 24}, "shares_of_the_highest_filled_state_percent": {"Br 4p": 28, "Ga 4p": 1, "the rest": 71}, "shares_of_the_lowest_empty_state_percent": {"Ga 4s": 41, "Br 4p": 35, "Ga 4p": 1, "the rest": 23}}, "ground_state": {"method": "r²SCAN+rVV10", "program": "our DFT code", "energy_above_hull_meV_per_atom": 87, "magnetic_order": "none"}, "notes_on_the_results": {"notes": ["Part of Ga 4p lies far down, among the s bands, which pull its lower mark down to −14.9 eV, and can pull its centre too, which comes out at −6.75 eV, so neither is given as a value.", "The rest of the states lies in shells that aren't named, such as most elements' outer s, or in no orbital, as between the atoms. At the valence-band top it is so large that the named shells are a poor description. Most metals' empty p shells aren't projected on, so their neighbours' counts and shares take in part of that weight."]}, "run_times": {"this_property": ["Our DFT code, r²SCAN+rVV10 single point with density of states (14 atoms, 48 k-points, 486-point k-mesh for the density of states): 64 s on 16 vCPUs (Intel Xeon)."]}}